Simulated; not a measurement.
{"formula": "BaWO4", "space_group": "I4_1/a", "property": "the elastic constants, and the bulk, shear and Young's moduli", "method": {"name": "small strains, starting from the crystal as relaxed in vdW-DF2", "program": "VASP 6.6.1", "run_in": "vdW-DF2", "as_run": ["VASP strained the relaxed crystal, in vdW-DF2."], "in_general": "The cell is strained slightly along each independent direction, its atoms are relaxed, and the elastic constants are read from the stresses, in the ground state's own method and magnetic order. The moduli are Hill's means for a dense polycrystal at 0 K. They say how a perfect crystal gives at first, and nothing of when it yields or breaks. Our DFT code, VASP or ABINIT gives the forces and stresses, and our own scripts fit the constants to them. Outside our DFT code they also relax the atoms, and they correct VASP's stress for its cutoff."}, "notes": ["VASP strained the relaxed crystal, in vdW-DF2."], "structure": {"origin_choice": 2, "cell": {"a": 5.748, "c": 13.048}, "sites": [["Ba", "4a", 0, 0.25, 0.125], ["W", "4b", 0, 0.25, 0.625], ["O", "16f", 0.1225, 0.0172, 0.7026]], "relaxed_in": "vdW-DF2", "starting_structure": "a calculated one from the Materials Project"}, "values": {"bulk_modulus_in_GPa": 59, "shear_modulus_in_GPa": 26, "Young's_modulus_in_GPa": 67}, "notes_on_the_results": {"notes": ["Elastic constants in GPa (atoms relaxed under strains of about 1%, x along a and y in the plane of a and b): C₁₁ = 91.4, C₁₂ = 50.6, C₁₃ = 41.0, C₃₃ = 82.8, C₄₄ = 27.8, C₆₆ = 33.8, C₁₆ = −9.9.", "A polycrystal, by Hill's mean: bulk modulus 58.7 GPa, shear modulus 25.5 GPa, Young's modulus 66.9 GPa, Poisson's ratio 0.31."]}, "run_times": {"this_calculation": ["The learned potential PET-OMat, finite-difference Hessian to precondition DFT's relaxation, 5 runs (12 atoms): 11 s each on 4 vCPUs (AMD EPYC), summing to 55 s.", "VASP, vdW-DF2 relaxation in a fixed cell for the elastic constants, 5 runs (12 atoms, 75 k-points): from 2.2 min (2 steps) to 9.2 min (4 steps) on 16 vCPUs, summing to 25 min.", "Together these used 6.8 vCPU-hours."]}}